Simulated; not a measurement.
{"formula": "YCu3Pt4O12", "space_group": "Im-3", "property": "relaxed structure and formation energy", "method": {"name": "r²SCAN", "program": "our DFT code", "known_error": "On oxides and halides in our tests, it missed measured formation enthalpies by 0.07 eV per atom and volumes by 1% on average. Its competing phases and elements may have used any of our builds. Put on one zero, their energies agreed within 0.13 meV per atom in nine of ten, but about one magnetic run in fifty ended in another state."}, "notes": ["A learned potential took the relaxation's first steps, and DFT finished it. No distortion of lower symmetry was looked for, except any that an order of spins or orbitals brings, so the crystal may be unstable against one.", "The values with spin–orbit coupling rest on a further run, with no atom moved and the spins started along c. All the others leave it out. In our tests on six compounds, our DFT code and VASP differed by 0.01 eV per atom on average in the coupling's effect on the formation energy.", "The hull is built from a list of measured and predicted phases of these elements, in the same method. Most of those were relaxed by a learned potential and then loosely by DFT, which in a few left the potential's cell as it was.", "In our tests the cohesive energies of 22 transition metals missed by 0.4 eV per atom on average, and a compound carries its elements' errors in proportion.", "The states at the Fermi level are averaged over about 0.1 eV.", "Our list of phases has no other structure of this formula, so none was compared.", "r²SCAN binds monovalent Cu in oxides too weakly against divalent Cu and the metal, by about 0.1 eV for each Cu atom in our test against measurement. So it makes Cu₂O unstable against CuO and Cu, though the real one is stable.", "Without a U, r²SCAN can turn an insulating oxide or halide with moments into a metal.", "r²SCAN can give a metal moments that are too large, or that the real one lacks, and can choose the wrong order."], "caution": "Some of these results are doubtful; see the notes after them.", "values": {"formation_energy_eV_per_atom": -1.013, "energy_above_hull_meV_per_atom": 101, "cohesive_energy_eV_per_atom": 4.64, "band_gap_eV": 0.0, "states_at_fermi_level_per_eV_per_atom": 0.27, "unenhanced_sommerfeld_coefficient_mJ_per_K2_per_mol_of_atoms": 0.65, "density_g_per_cm3": 9.69, "volume_Å3_per_atom": 10.72, "magnetic_order": "ferromagnetic", "kind_of_order_is_decided_in_this_method": false, "net_moment_μB_per_formula_unit": 2.14, "formation_energy_with_spin_orbit_eV_per_atom": -1.028, "band_gap_with_spin_orbit_eV": 0.0, "states_at_fermi_level_with_spin_orbit_per_eV_per_atom": 0.29, "dimensions_of_bonding": 3, "is_polar": false, "nearest_neighbours_Å": {"Cu–O": 1.96, "Pt–O": 2.03, "Y–O": 2.58}, "neighbours": {"Y": "12 O at 2.58 Å [YO₁₂ icosahedron]", "Cu": "4 O at 1.96 Å [CuO₄ square, angles 79 to 101°]", "Pt": "6 O at 2.03 Å [PtO₆ octahedron, angles 86 to 94°]", "O": "1 Cu at 1.96 Å, 2 Pt at 2.03 Å and 1 Y at 2.58 Å"}, "shortest_distances_of_other_pairs_Å": {"Y–Pt": 3.27, "Cu–Pt": 3.27, "Y–Cu": 3.77, "Cu–Cu": 3.77, "Pt–Pt": 3.77}, "lowest_mixture_of_other_formulas": [{"formula": "Y2Pt2O7", "space_group": "Fd-3m", "share_of_atoms": 0.275, "formation_energy_eV_per_atom": -2.247, "structure_is_from": "the Materials Project"}, {"formula": "CuO", "space_group": "C2/c", "share_of_atoms": 0.25, "formation_energy_eV_per_atom": -0.771, "structure_is_from": "the Materials Project"}, {"formula": "CuPt3O6", "space_group": "Cmmm", "share_of_atoms": 0.25, "formation_energy_eV_per_atom": -0.651, "structure_is_from": "OQMD"}, {"formula": "PtO2", "space_group": "Pnnm", "share_of_atoms": 0.225, "formation_energy_eV_per_atom": -0.625, "structure_is_from": "the Materials Project"}], "energy_above_that_mixture_meV_per_atom": 101}, "structure": {"cell": {"a": 7.542}, "sites": [["Y", "2a", 0, 0, 0], ["Cu", "6b", 0, 0.5, 0.5], ["Pt", "8c", 0.25, 0.25, 0.25], ["O", "24g", 0, 0.1646, 0.2996]], "relaxed_in": "r²SCAN", "before_relaxation": {"source": "a calculated one from the Open Quantum Materials Database", "space_group": "Im-3", "cell": {"a": 7.552}, "sites": [["Y", "2a", 0, 0, 0], ["Cu", "6b", 0, 0.5, 0.5], ["Pt", "8c", 0.25, 0.25, 0.25], ["O", "24g", 0, 0.1634, 0.3002]]}}, "notes_on_the_results": {"notes": ["Through its 12 O, Y shares faces with 8 Pt, and edges with 6 Cu. Through its 4 O, Cu shares edges with 2 Y, and corners with 8 Pt. Through its 6 O, Pt shares faces with 2 Y, and corners with 6 Cu and 6 Pt (Pt–O–Pt 137°).", "The formation energy is relative to hcp Y (ferromagnetic in r²SCAN, unlike the real metal; the moments lower that metal by about 40 meV per Y atom), fcc Cu, fcc Pt and O₂ molecules.", "The magnetic order is undecided, since the lowest states are too close to rank with confidence.", "Its Fermi level lies about 0.2 eV above a gap of about 0.7 eV, with 1 electron between them for every 20 atoms."]}, "run_times": {"relaxation_and_ground_state": ["The learned potential PET-MAD, first guess at the structure, which DFT may not use (20 atoms): 11 s on 4 vCPUs (AMD EPYC).", "Our DFT code, r²SCAN single point, 5 runs (20 atoms): from 11 s (5×5×5 k-mesh, light settings) to 28 s (6×6×6 k-mesh, spin-polarised, light settings) on 4 vCPUs (Intel Xeon), summing to 1.8 min.", "Our DFT code, r²SCAN single point, 6 runs (spin-polarised): from 15 s (20 atoms, 5×5×5 k-mesh, light settings) to 96 s (40 atoms, 108 k-points, light settings) on 16 vCPUs (Intel Xeon), summing to 5.2 min.", "Our DFT code, r²SCAN relaxation (20 atoms, 6×6×6 k-mesh, spin-polarised, 5 steps): 7 s on 16 vCPUs (AMD EPYC).", "Our DFT code, r²SCAN single point with band energies, 2 runs (20 atoms, 8×8×8 k-mesh, spin-polarised): 22 s (bands at 26 k-points) and 43 s (bands at 64 k-points) on 16 vCPUs (Intel Xeon).", "Our DFT code, r²SCAN single point with density of states (20 atoms, 5×5×5 k-mesh, 10×10×10 k-mesh for the density of states, spin-polarised): 31 s on 16 vCPUs (Intel Xeon).", "Our DFT code, r²SCAN+SOC single point with density of states (20 atoms, 5×5×5 k-mesh, 10×10×10 k-mesh for the density of states): 2.7 min on 16 vCPUs (Intel Xeon).", "Together these used 2.7 vCPU-hours."]}}